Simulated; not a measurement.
{"formula": "Pd5AuIn2", "space_group": "Pbam", "property": "Bader charges", "method": {"name": "r²SCAN, with Bader's analysis of the density", "program": "our DFT code", "known_error": "In our tests on over 100 crystals, our DFT code's and VASP's mean charges of an element differed by 0.01 e in the median, and by about 0.3 e at most, in perchlorates, where our DFT code's match a calculation with all the electrons."}, "notes": ["A Bader charge is not an oxidation state: in a salt it's usually smaller, and in an alloy it also counts how the atoms share the space.", "Our own script averages the atoms' charges, and gives any maximum of the density on a bond between two like atoms of a non-metal or metalloid to those atoms.", "Electrons between the atoms, as in an electride, count as an atom's unless the density has a maximum there.", "The values leave out spin–orbit coupling."], "values": {"mean_charges_e": {"Pd": -0.27, "Au": -0.38, "In": 0.88}, "mean_basin_volumes_Å3": {"Pd": 16.5, "Au": 18.6, "In": 14.7}}, "structure": {"cell": {"a": 5.651, "b": 11.284, "c": 4.098}, "sites": [["Pd", "2a", 0, 0, 0], ["Pd", "4g", 0.0286, 0.2516, 0], ["Pd", "4h", 0.2323, 0.6221, 0.5], ["Au", "2c", 0, 0.5, 0], ["In", "4h", 0.223, 0.8688, 0.5]], "relaxed_in": "r²SCAN", "starting_structure": "a calculated one from the Alexandria database"}, "ground_state": {"method": "r²SCAN", "program": "our DFT code", "energy_above_hull_meV_per_atom": 6, "magnetic_order": "none"}, "run_times": {"this_property": ["Our DFT code, r²SCAN single point with Bader charges (16 atoms, 378 k-points): 31 s on 16 vCPUs (Intel Xeon)."]}}